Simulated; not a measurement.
{"formula": "MgB7", "space_group": "Imma", "property": "large polarons", "method": {"name": "r²SCAN, by Fröhlich's model and Feynman's solution of it, from the band masses, the Born charges and the vibrations at Γ", "program": "dft", "known_error": "In our tests on six simple semiconductors and halides, the electrons' coupling lay within 20% of the value that follows from measurements in five (listed by Devreese, arXiv:cond-mat/0004497) and was half of it in CuCl (whose measured phonon we took from memory), and holes, edges of d or f bands and compounds of Pb, Bi or Po weren't tested."}, "notes": ["Masses are in electron masses, at the polar phonons' energy from each band edge, and α is the Fröhlich coupling. The model leaves out short-range forces, which can trap a carrier whatever its α.", "Here k is in the reciprocal vectors of the cell that is given.", "The remaining notes are on the crystal's structure and ground state.", "The gap in r²SCAN is typically 20 to 30% too narrow, by our tests."], "values": {"electron_frohlich_coupling": null, "electron_polaron_binding_meV": null, "electron_polaron_mass_m_e": null, "hole_frohlich_coupling": 2.19, "hole_polaron_binding_meV": 45, "hole_polaron_mass_m_e": 1.7, "mean_longitudinal_polar_phonon_meV": 20}, "structure": {"cell": {"a": 5.957, "b": 10.436, "c": 8.1}, "sites": [["Mg", "4c", 0.25, 0.25, 0.25], ["Mg", "4e", 0, 0.25, 0.6348], ["B", "8h", 0, 0.0825, 0.1761], ["B", "8h", 0, 0.1411, 0.3843], ["B", "8h", 0, 0.1662, 0.9755], ["B", "16j", 0.1557, 0.0637, 0.8368], ["B", "16j", 0.2468, 0.078, 0.0447]], "relaxed_in": "r²SCAN", "starting_structure": "a measured one from the Crystallography Open Database"}, "ground_state": {"method": "r²SCAN", "program": "dft", "energy_above_hull_meV_per_atom": 0, "magnetic_order": "none"}, "notes_on_the_results": {"notes": ["ε∞ is 8.62 and ε₀ is too large to be sure of, and 1/ε∞ − 1/ε₀, as a mean over directions, is 0.0746. The longitudinal polar modes that screen most lie between 8 and 50 meV. One mean stands for them only roughly.", "Electrons, at a point near k = (0.27, 0, 0.15): the conductivity mass is 0.60, and α uses ⟨√m⟩² = 0.68. Summed over the polar modes, α is 1.69, and with a mean phonon of 20 meV the length √(ħ/2mω) is 16.8 Å. The polaron is bound by 34.4 meV, and its mass is 0.89. With the band's anisotropy, the coupling adds to the polaron's mass, to first order, as α = 2.02 would in a round band. By direction and band, the masses run from about 0.41 to 2.8 or more, so one mass stands for them only roughly. None of these numbers for the electrons counts as a value, since in r²SCAN another valley at the zone-boundary point k = (0.5, 0, 0.5), or a flat stretch of the band, lies within 0.05 eV of their edge, and the model leaves that out.", "Holes, at a point near k = (0.17, 1, 0): the conductivity mass is 1.0, and α uses ⟨√m⟩² = 1.2. Summed over the polar modes, α is 2.19, and with a mean phonon of 20 meV the length √(ħ/2mω) is 12.6 Å. The polaron is bound by 45.3 meV, and its mass is 1.7. With the band's anisotropy, the coupling adds to the polaron's mass, to first order, as α = 2.72 would in a round band. By direction and band, the masses run from about 0.69 to 4.0 or more, so one mass stands for them only roughly. Another valley at a point near k = (0.07, 0.5, 0.5), 0.06 eV further from the gap, is left out.", "Each band within 0.12 eV of an edge is calculated out to 0.4 Å⁻¹ from it, and interpolated smoothly between the calculated directions. The conductivity mass is from the carriers' mean squared speed in those bands, by Boltzmann's weights. Their kT is set to two fifths of the phonons' energy, so that a parabolic band's current would be carried at that energy.", "For the coupling and the range of masses, a band is taken as a parabola in each direction, which understates α and the polaron's mass where it flattens further out. Where it doesn't reach the phonons' energy, the parabola is fitted where it comes nearest to that, and is rough. In the coupling, a split-off band counts by its Boltzmann factor at 300 K, or is left out if it's over 0.04 eV away and flat in some direction. A polaron's mass is the conductivity mass times the factor that Feynman's whole solution gives for the ellipsoid that best fits its band."]}, "run_times": {"this_property": ["r²SCAN DFPT Γ-point phonons, permittivity and Born charges with their ground state (32 atoms, 72 k-points, 288-point k-mesh for the field's response in a reduced basis): 10 min on 16 vCPUs (Intel Xeon).", "r²SCAN DFPT Γ-point phonons with their ground state (32 atoms, 256 k-points): 20 min on 16 vCPUs (Intel Xeon).", "r²SCAN single point with band energies, 4 runs (32 atoms, 45 k-points): from 7 s (bands at 27 k-points) to 18 s (bands at 197 k-points) on 16 vCPUs, summing to 45 s.", "r²SCAN single point with band energies, 5 runs (32 atoms, 45 k-points): from 9 s (bands at 1 k-point) to 18 s (bands at 6 k-points) on 4 vCPUs, summing to 59 s.", "Together these used 8.4 vCPU-hours."]}}